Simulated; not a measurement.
{"formula": "TiIrCuZn", "space_group": "F-43m", "property": "Mössbauer parameters", "of": {"nucleus": "193Ir"}, "method": {"name": "r²SCAN", "program": "dft", "known_error": "In our tests its isomer shifts missed 7 measured ones by 0.12 mm/s on average, of a range of 2.5, but none was in an alloy."}, "notes": ["The parameters are for atoms at rest. They are calculated with harder PAW data than usual. Velocities are for the γ ray of 73 keV.", "The isomer shift is against Ir metal, from the density at the nucleus by a straight line that is fitted to the measured shifts of 7 sites. So few sites make the known error itself unsure, and five of them are complex ions, which we calculated in salts of our own choice.", "The values leave out spin–orbit coupling."], "structure": {"cell": {"a": 6.043}, "sites": [["Ti", "4a", 0, 0, 0], ["Ir", "4c", 0.25, 0.25, 0.25], ["Cu", "4d", 0.75, 0.75, 0.75], ["Zn", "4b", 0.5, 0.5, 0.5]], "relaxed_in": "r²SCAN", "starting_structure": "a calculated one from the Open Quantum Materials Database"}, "values": {"sites": {"Ir": {"isomer_shift_mm_per_s": 1.38, "quadrupole_splitting_mm_per_s": 0}}}, "ground_state": {"method": "r²SCAN", "program": "dft", "energy_above_hull_meV_per_atom": 80, "magnetic_order": "none"}, "notes_on_the_results": {"notes": ["By Löwdin's projections, Ir's d orbitals hold 8.26 electrons. These counts move charge from anions to cations, so they compare only between sites with like neighbours, and to about 0.03 electron."]}, "run_times": {"this_property": ["r²SCAN single point with electric field gradients, 2 runs (4 atoms, 800 eV cutoff): 1.8 min (19×19×19 k-mesh) and 3.8 min (26×26×26 k-mesh) on 4 vCPUs (Intel Xeon).", "r²SCAN single point (4 atoms, 16×16×16 k-mesh): 27 s on 4 vCPUs (Intel Xeon).", "Together these used 24 vCPU-minutes."]}}